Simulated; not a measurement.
{"property": "core-level binding energies and their shifts (XPS)", "surface": "bare Ru(0001)", "species": "Sn(NMe2)4 (tetrakis(dimethylamido)tin), after a reaction on the surface. It is split into C6H18N3Sn (bonded to the surface's Ru) and C2H6N (bonded to the surface's Ru). Within the adsorbate 1 Sn–N bond opened.", "structure_from": "r²SCAN+rVV10 in our DFT code relaxed it, after a search with a learned potential. That search was for the whole adsorbate and met this product on the way, so other products may lie lower, and the barrier to it wasn't calculated. In that functional it lies at -5.52 eV from the clean slab and the free adsorbate.", "series": ["Core levels of the products of the adsorption of the compounds M(NMe2)4 on bare Ru(0001), changing the central atom M", "Core levels of the products of the adsorption of Sn(NMe2)4 on the close-packed faces of bare metals, changing the metal", "Core levels of the products of the adsorption of Sn(NMe2)4 on the metals, nitrides and oxides that meet in selective deposition, changing the surface", "Core levels of the products of the adsorption of Sn(NMe2)4 on Ru(0001), changing how the surface is ended"], "slab": "The slab was cut from the bulk crystal, with 4 atomic layers. The lowest 2 are held at the bulk's places. Here its cell has 64 Ru, Sn, 8 C, 4 N and 24 H in all, on 1.01 nm², which makes 0.99 of the added species per nm².", "definition": "A binding energy is the energy that takes one electron out of that atom's core shell, with the other electrons relaxed and the nuclei held, as in the main line of an X-ray photoelectron spectrum (XPS). It counts from the Fermi level. For a shift from a gas, the clean face's work function is added. A shift is this line less the other, so that a positive one is a higher binding energy. Its initial-state part is the change in the depth of the shell's Kohn–Sham level without a hole, and its final-state part is the rest, which is negative where the hole is better screened. Satellites, multiplets and vibrations are left out.", "method": "Plane-wave PAW DFT in VASP 6.6.1, in r²SCAN, RPBE and PBEsol, all on that one structure, with a cutoff of 450 eV, real-space projectors, Gaussian smearing of 0.15 eV, a shifted 3×3 mesh, and the Coulomb kernel cut off across the vacuum. The PAW files are Ru, Sn_d, C, N_GW and H. Each energy is the difference of two self-consistent total energies, with and without the hole (ΔSCF). The hole is spherical and has no spin, and the rest of the core is frozen. The runs have no spin. The electron goes to the Fermi level. Our own classical correction, for a charge and its mirror image with the calculated dipole, takes out the repulsion of the hole's periodic images. Charges are Bader's, from critic2, and count the hole's own. They're only a rough guide to a shift, since a hole makes its atom's basin swell, and the border between two atoms of one element moves easily. So a species' gain of Bader electrons overstates what the hole draws from the slab, most of all where its atom is bonded to the surface. A bond here is a distance within about 0.4 Å of the sum of two covalent radii.", "scale": "The calculation gives only differences, so each functional is made to match one measured line of each element, which no shift depends on: Sn 3d5/2 at 484.9 eV from the Fermi level in white tin (as given by the X-Ray Data Booklet); N 1s at 405.52 eV in NH3 gas (as given by Jana and Herbert, 2023); C 1s at 290.84 eV in CH4 gas (as given by Wang and Chong, 2025); Ru 3d5/2 at 280 eV from the Fermi level in ruthenium (as given by the X-Ray Data Booklet).", "known_errors": "Our lab check was on faces of metals, clean and with atoms or small molecules. r²SCAN missed 19 measured shifts of the substrate's own top atoms by 0.07 eV on average, or 20% of their mean size (RPBE by 0.06 eV and PBEsol by 0.06 eV), and by 0.1 at most, and had the right sign in 15 of the 15 of 0.2 eV or more. It missed 34 binding energies by 0.20 eV on average, or 0.05% (RPBE by 0.26 eV and PBEsol by 0.27 eV), and by 0.7 at most. In a change of those from one species or surface to another it missed by 0.29 eV, or 23% of the changes' mean size. That met our own marks. It had no case like this one, with such a species on this sort of substrate, so these values' errors may be larger. The scale of Sn is set in a metallic crystal, and carries over to other materials less well. On such scales r²SCAN's binding energies of gases were off from measurements by -0.1 to +0.1 eV for Sn, -1.2 to -0.3 eV for Ti, -1.1 to -0.3 eV for Cr, +0.3 to +0.4 eV for Fe and +0.2 to +0.9 eV for Co (at most 0.3%), and no other element was tested. A distance between such a line and another element's has that error too, and shifts between like compounds should be surer. On the molecules by which we chose the PAW files, r²SCAN's shifts differed on average from those of all-electron PySCF, whose whole core relaxes, by 0.03 eV for Sn (1%; 5 molecules; 0.17 eV in the final-state part alone), 0.04 eV for N (1%; 8 molecules; 0.02 eV in the final-state part alone), 0.05 eV for C (1%; 10 molecules; 0.03 eV in the final-state part alone) and 0.34 eV for Ru (5%; 3 molecules; 0.07 eV in the final-state part alone). In tests on Al, Cu or Ru, a line moved by 0.02 eV on average and 0.07 at most with the holes twice as far apart, at the same coverage (6 holes, in PBEsol); by 0.01 eV on average and 0.02 at most with a finer k-mesh (6 holes, in PBEsol); by 0.04 eV on average and 0.14 at most with a cutoff of 600 eV and exact projectors (6 holes, in r²SCAN). At the top of a tall species the holes' distance moved one by 0.11 eV. No thicker slab of a metal was tested. No shift of a surface species from a free molecule was checked against measurements, and such a one also has the error of the face's vacuum level. The lines are for this coverage, and include the field of the species in the other cells. In three PBEsol tests outside metals, a quarter of the coverage moved a line by 0.14 to 0.37 eV, or 14 to 27% of the species' change to the vacuum level. A line also depends on its structure: bonds 0.02 Å shorter moved one molecule's Hf 4f by 0.22 eV.", "substrate": {"about": "Its own lines are of a hole in a supercell of 96 atoms of the bulk crystal, at the slab's calculated lattice. The scales' crystals have lattices of their own, so even a pure metal's line can differ a little from the one that sets its scale.", "binding_energy_eV": {"Ru 3d5/2": {"r²SCAN": 279.99, "RPBE": 280.0, "PBEsol": 279.99}}, "clean_face's_work_function_eV": {"r²SCAN": 5.05, "RPBE": 4.87, "PBEsol": 5.17}, "work_function_with_the_species_in_r²SCAN_eV": 3.36}, "lines": [{"line": "Sn 3d5/2", "atom": "Sn1", "which_is": "Sn in C6H18N3Sn, bonded to 3 N, and to Ru of the surface", "atoms_like_it_with_itself": 1, "bond_lengths_ang": {"N": [2.06, 2.17, 2.19], "surface Ru": [2.56]}, "height_over_the_clean_face's_outermost_heavy_atom_ang": 2.3, "binding_energy_eV": {"r²SCAN": 485.63, "RPBE": 485.56, "PBEsol": 485.49}, "shifts": [{"from": "free Sn(NMe2)4's Sn bonded to 4 N", "eV": {"r²SCAN": -0.8, "RPBE": -0.9, "PBEsol": -0.66}, "initial-state_part_in_r²SCAN_eV": 1.49, "final-state_part_in_r²SCAN_eV": -2.29}], "in_r²SCAN": {"bader_charge_without_and_with_the_hole_e": [1.44, 1.5], "species'_gain_of_bader_electrons_with_the_hole": 0.87, "correction_for_the_hole's_images_already_included_eV": -0.01}}, {"line": "N 1s", "atom": "N2", "which_is": "N in C2H6N, bonded to 2 C, and to 2 Ru of the surface", "atoms_like_it_with_itself": 1, "bond_lengths_ang": {"C": [1.46, 1.46], "surface Ru": [2.11, 2.21]}, "height_over_the_clean_face's_outermost_heavy_atom_ang": 1.8, "binding_energy_eV": {"r²SCAN": 398.42, "RPBE": 398.48, "PBEsol": 398.66}, "shifts": [{"from": "free Sn(NMe2)4's N bonded to 2 C and Sn", "eV": {"r²SCAN": 0.09, "RPBE": 0.03, "PBEsol": 0.29}, "initial-state_part_in_r²SCAN_eV": 2.69, "final-state_part_in_r²SCAN_eV": -2.6}], "in_r²SCAN": {"bader_charge_without_and_with_the_hole_e": [-1.09, -1.13], "species'_gain_of_bader_electrons_with_the_hole": 0.72, "correction_for_the_hole's_images_already_included_eV": -0.01}}, {"line": "C 1s", "atom": "C3", "which_is": "C in C2H6N, bonded to 3 H and N", "atoms_like_it_with_itself": 2, "bond_lengths_ang": {"H": [1.1, 1.1, 1.11], "N": [1.46]}, "height_over_the_clean_face's_outermost_heavy_atom_ang": 2.7, "binding_energy_eV": {"r²SCAN": 285.22, "RPBE": 285.18, "PBEsol": 285.14}, "shifts": [{"from": "free Sn(NMe2)4's C bonded to 3 H and N", "eV": {"r²SCAN": -0.7, "RPBE": -0.84, "PBEsol": -0.63}, "initial-state_part_in_r²SCAN_eV": 1.84, "final-state_part_in_r²SCAN_eV": -2.54}], "in_r²SCAN": {"bader_charge_without_and_with_the_hole_e": [0.34, -0.78], "species'_gain_of_bader_electrons_with_the_hole": 0.64, "range_of_the_like_atoms'_initial-state_shifts_from_this_one_eV": [0.0, 0.18], "correction_for_the_hole's_images_already_included_eV": -0.02}}, {"line": "N 1s", "atom": "N4", "which_is": "N in C6H18N3Sn, bonded to 2 C and Sn, and to Ru of the surface", "atoms_like_it_with_itself": 2, "bond_lengths_ang": {"C": [1.46, 1.47], "Sn": [2.19], "surface Ru": [2.24]}, "height_over_the_clean_face's_outermost_heavy_atom_ang": 2.3, "binding_energy_eV": {"r²SCAN": 398.41, "RPBE": 398.41, "PBEsol": 398.56}, "shifts": [{"from": "free Sn(NMe2)4's N bonded to 2 C and Sn", "eV": {"r²SCAN": 0.08, "RPBE": -0.04, "PBEsol": 0.18}, "initial-state_part_in_r²SCAN_eV": 2.45, "final-state_part_in_r²SCAN_eV": -2.37}], "in_r²SCAN": {"bader_charge_without_and_with_the_hole_e": [-1.19, -1.18], "species'_gain_of_bader_electrons_with_the_hole": 0.68, "correction_for_the_hole's_images_already_included_eV": -0.02}}, {"line": "N 1s", "atom": "N5", "which_is": "N in C6H18N3Sn, bonded to 2 C and Sn", "atoms_like_it_with_itself": 1, "bond_lengths_ang": {"C": [1.44, 1.45], "Sn": [2.06]}, "height_over_the_clean_face's_outermost_heavy_atom_ang": 4.3, "doubt": "With a hole in every cell the work function is under 2 eV, so the species probably draws too many electrons. In one such test, putting the holes twice as far apart cut those by 30%, and the line by 0.11 eV. The hole draws much of an electron from the slab, although it lies over 4 Å above the surface. That state may be weak in a spectrum, whose main line would then lie higher.", "binding_energy_eV": {"r²SCAN": 398.02, "RPBE": 398.02, "PBEsol": 398.14}, "shifts": [{"from": "free Sn(NMe2)4's N bonded to 2 C and Sn", "eV": {"r²SCAN": -0.31, "RPBE": -0.43, "PBEsol": -0.24}, "initial-state_part_in_r²SCAN_eV": 1.46, "final-state_part_in_r²SCAN_eV": -1.77}], "in_r²SCAN": {"bader_charge_without_and_with_the_hole_e": [-1.26, -1.18], "species'_gain_of_bader_electrons_with_the_hole": 0.75, "correction_for_the_hole's_images_already_included_eV": -0.12}}, {"line": "C 1s", "atom": "C6", "which_is": "C in C6H18N3Sn, bonded to 3 H and N", "atoms_like_it_with_itself": 6, "bond_lengths_ang": {"H": [1.09, 1.1, 1.11], "N": [1.46]}, "height_over_the_clean_face's_outermost_heavy_atom_ang": 2.9, "binding_energy_eV": {"r²SCAN": 285.33, "RPBE": 285.27, "PBEsol": 285.22}, "shifts": [{"from": "free Sn(NMe2)4's C bonded to 3 H and N", "eV": {"r²SCAN": -0.59, "RPBE": -0.75, "PBEsol": -0.55}, "initial-state_part_in_r²SCAN_eV": 1.72, "final-state_part_in_r²SCAN_eV": -2.31}], "in_r²SCAN": {"bader_charge_without_and_with_the_hole_e": [0.3, -0.8], "species'_gain_of_bader_electrons_with_the_hole": 0.6, "range_of_the_like_atoms'_initial-state_shifts_from_this_one_eV": [-0.2, 0.21], "correction_for_the_hole's_images_already_included_eV": -0.02}}, {"line": "Ru 3d5/2", "atom": "Ru7", "which_is": "surface Ru bonded to 9 Ru, and to N of the species", "atoms_like_it_with_itself": 4, "bond_lengths_ang": {"Ru": "2.60 to 2.87", "species N": [2.24]}, "height_over_the_clean_face's_outermost_heavy_atom_ang": 0.1, "binding_energy_eV": {"r²SCAN": 279.79, "RPBE": 279.8, "PBEsol": 279.82}, "shifts": [{"from": "the substrate's own line", "eV": {"r²SCAN": -0.2, "RPBE": -0.2, "PBEsol": -0.17}, "initial-state_part_in_r²SCAN_eV": -0.17, "final-state_part_in_r²SCAN_eV": -0.03}], "in_r²SCAN": {"bader_charge_without_and_with_the_hole_e": [0.09, -0.19], "range_of_the_like_atoms'_initial-state_shifts_from_this_one_eV": [-0.01, 0.05], "correction_for_the_hole's_images_already_included_eV": 0.0}}, {"line": "Ru 3d5/2", "atom": "Ru8", "which_is": "surface Ru bonded to 9 Ru, and to Sn of the species", "atoms_like_it_with_itself": 1, "bond_lengths_ang": {"Ru": "2.58 to 2.82", "species Sn": [2.56]}, "height_over_the_clean_face's_outermost_heavy_atom_ang": 0.0, "binding_energy_eV": {"r²SCAN": 279.63, "RPBE": 279.63, "PBEsol": 279.64}, "shifts": [{"from": "the substrate's own line", "eV": {"r²SCAN": -0.36, "RPBE": -0.36, "PBEsol": -0.35}, "initial-state_part_in_r²SCAN_eV": -0.37, "final-state_part_in_r²SCAN_eV": 0.01}], "in_r²SCAN": {"bader_charge_without_and_with_the_hole_e": [-0.2, -0.47], "correction_for_the_hole's_images_already_included_eV": 0.0}}], "agreement_of_the_functionals": {"shifts_whose_sign_they_agree_on": 6, "shifts_whose_sign_they_disagree_on": 0, "other_shifts_within_0.1_eV_of_zero_in_one_or_more": 2, "their_mean_span": "0.17 eV, or 43% of the shifts' mean size"}, "clean_face's_top_atoms'_binding_energies_in_r²SCAN_eV": ["Ru bonded to 9 Ru, 0.0 Å deep: 279.65", "Ru bonded to 12 Ru, 2.0 Å deep: 280.16"], "structure": {"about": "In Å, with z along the outward normal. The atoms with lines are numbered, and the rest of the species and the slab's nearest atoms follow.", "cell_ang": [[10.788, 0.0, 0.0], [-5.394, 9.343, 0.0], [0.0, 0.0, 23.0]], "atoms": ["Sn1 0.00 0.00 0.00", "N2 -3.46 -2.30 -0.53", "C3 -2.49 -2.93 0.36", "N4 1.79 1.27 -0.01", "N5 -0.12 -0.69 1.94", "C6 -2.77 0.96 0.57", "Ru7 1.48 1.32 -2.23", "Ru8 0.04 -1.08 -2.32", "C -4.58 -1.86 0.30", "H -4.23 -1.30 1.18", "H -5.18 -2.71 0.63", "H -5.27 -1.17 -0.24", "H -1.61 -3.33 -0.18", "H -2.94 -3.78 0.89", "H -2.11 -2.21 1.10", "C 1.96 2.56 0.65", "C 2.87 0.41 0.48", "H 1.25 3.30 0.28", "H 2.97 2.95 0.43", "H 1.86 2.47 1.74", "H 2.84 0.34 1.58", "H 2.79 -0.61 0.08", "H 3.85 0.81 0.19", "C 0.02 0.23 3.04", "C 0.49 -1.98 2.22", "H 1.07 0.41 3.33", "H -0.43 1.20 2.79", "H -0.51 -0.14 3.93", "H 1.55 -1.90 2.51", "H 0.44 -2.62 1.33", "H -0.04 -2.49 3.03", "N -1.55 1.52 0.00", "C -1.43 2.89 0.50", "H -2.86 -0.09 0.28", "H -3.66 1.50 0.19", "H -2.77 1.03 1.66", "H -0.58 3.41 0.05", "H -1.33 2.91 1.60", "H -2.33 3.46 0.24", "Ru -4.00 -3.36 -2.28", "Ru -5.40 -1.04 -2.37", "Ru -1.29 -3.41 -2.35", "Ru -2.72 -1.12 -2.25", "Ru -1.39 1.34 -2.23", "Ru 2.73 -1.09 -2.34", "Ru 0.03 3.66 -2.34", "Ru 6.75 1.31 -2.33", "Ru -1.33 -0.26 -4.35", "Ru 0.03 -2.62 -4.39", "Ru 1.38 -0.27 -4.37", "Ru 2.73 2.07 -4.38", "Ru 4.11 1.31 -2.35", "Ru 2.70 -5.68 -2.34", "Ru 2.74 3.64 -2.35", "Ru 0.03 2.05 -4.35", "Ru 1.39 -3.38 -2.33", "Ru 4.06 -3.39 -2.34"]}, "run_times": ["the ground state of a slab in VASP, in PBEsol and then RPBE and then r²SCAN (101 atoms): 1,796 s on 16 vCPUs (AMD EPYC).", "a core hole of a slab in VASP, in PBEsol and then RPBE and then r²SCAN, 8 runs (101 atoms): 1,215 to 3,419 s each on 16 vCPUs (AMD EPYC, Intel Xeon)."]}